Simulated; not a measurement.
{"formula": "Y2Zn6Al", "space_group": "C2/m", "property": "Bader charges", "method": {"name": "r²SCAN, with Bader's analysis of the density", "program": "our DFT code", "known_error": "In our tests on over 100 crystals, our DFT code's and VASP's mean charges of an element differed by 0.01 e in the median, and by about 0.3 e at most, in perchlorates, where our DFT code's match a calculation with all the electrons."}, "notes": ["Sites are numbered by element in the order of the structure's list, and are given only where an element's atoms differ by 0.05 e or more.", "A Bader charge is not an oxidation state: in a salt it's usually smaller, and in an alloy it also counts how the atoms share the space.", "Our own script averages the atoms' charges, and gives any maximum of the density on a bond between two like atoms of a non-metal or metalloid to those atoms.", "Electrons between the atoms, as in an electride, count as an atom's unless the density has a maximum there."], "values": {"mean_charges_e": {"Y": 1.57, "Zn": -0.61, "Al": 0.52}, "charges_of_unlike_sites_e": {"Zn1": -0.69, "Zn2": -0.57}, "mean_basin_volumes_Å3": {"Y": 16.4, "Zn": 18.7, "Al": 15.2}}, "structure": {"cell": {"a": 9.381, "b": 5.846, "c": 5.857, "beta": 85.54}, "sites": [["Y", "4i", 0.3379, 0, 0.8592], ["Zn", "4i", 0.1638, 0, 0.3263], ["Zn", "8j", 0.101, 0.2718, 0.6495], ["Al", "2a", 0, 0, 0]], "relaxed_in": "r²SCAN", "starting_structure": "a calculated one from the Alexandria database"}, "ground_state": {"method": "r²SCAN", "program": "our DFT code", "energy_above_hull_meV_per_atom": 46, "magnetic_order": "none"}, "run_times": {"this_property": ["Our DFT code, r²SCAN single point with Bader charges (9 atoms, 560 k-points): 26 s on 16 vCPUs (AMD EPYC)."]}}